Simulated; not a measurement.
{"formula": "In2O3", "crystal": "In2O3", "space_group": "Ia-3", "property": "how much a point defect lowers the lattice thermal conductivity", "of": {"defect": "Mo on In's site", "site": "24d (0.2838, 0, 0.25)", "charge": 3, "unpaired_electrons": 0, "guest's_distance_from_that_site_in_r²SCAN_Å": 0.08, "masses_amu": {"Mo": 96.0, "In": 114.8}, "1e20_per_cm3_as_percent_of_the_atoms": 0.13}, "series": ["Defects on In's site in In2O3, at a charge of +3, as scatterers of heat", "Mo on In's site in In2O3, at each charge, as a scatterer of heat", "Mo on In's site in different crystals, at a charge of +3, as a scatterer of heat"], "method": {"programs": "VASP 6.6.1 for the forces, phono3py 4.13 for three-phonon scattering and the Boltzmann equation, FourPhonon 1.3 for four-phonon scattering, and our own scripts for the sum over the three lowest branches, isotope scattering (by Tamura's formula), relaxations, force constants and T-matrix", "steps": ["The defect's spin and starting structure were taken from a separate search of ours in VASP, among several structures. By that search's energies in r²SCAN, set against HSE06's band edges, this is its stable charge for Fermi levels from 0 to 1.79 eV above the valence-band top, in a gap of 2.61 eV.", "It was relaxed in r²SCAN in supercells of 80 and 160 sites, and from r²SCAN's structure in HSE06 and in PBEsol in 80, each at that method's own lattice constants, in a uniform background charge. Its distances and stretching constants are given for the large supercell in r²SCAN, and for the small one in the other two.", "In each of those, force constants were calculated for the guest and its first neighbours, and for any far-moved or spin-bearing atoms and their neighbours, by moves of ±0.02 Å, with symmetry used for equivalent atoms. In r²SCAN's small supercell that was done for the nearest 15 atoms, out to about the second neighbours, and every method takes the outer ones' part from there. HSE06 and PBEsol take the change from the small supercell to the large one from r²SCAN. Further out, to about 9 Å, the change in the force constants comes from the defect's strain and the pure crystal's third-order constants.", "Each phonon's rate of scattering is the T-matrix's, which holds to all orders for one defect in an endless crystal (after Mingo and others, 2010). It's averaged over the defect's orientations, multiplied by the concentration, and added to the phonon's other rates. A rate that is given for a frequency is a weighted mean over the phonons within about 12% of it, each scaled to it as the fourth power (or within about 20% and as the square, for the pure crystal's). So near a sharp resonance it can be far from the rate at that very frequency. Mass and bonds interfere, so their separate parts don't add up to the whole. A resonance here is a frequency at which one scattering channel's phase shift rises through an odd multiple of π/2, where that channel scatters as strongly as it can. It may be sharp or very broad, and is counted only if the shift goes on by at least 0.1π before it falls back. The shifts are found with the crystal's spectrum smoothed over about 0.2% of its highest frequency, so a resonance that needs a sharper feature of that spectrum, such as a flat band's edge, isn't counted. In 200 tests on coarser grids of frequencies and wavevectors, 96% gave the same result within 3%. In the others the lowest resonance moved by up to 60%, or was found on only one grid.", "The pure crystal was relaxed in each method, at 0 K and with no thermal expansion. HSE06's was relaxed in r²SCAN with the hybrid's change in the forces and stress added, as found in a supercell of 80 atoms.", "Its harmonic force constants come from moving each atom by ±0.02 Å, in r²SCAN in a supercell of 160 atoms. HSE06's and PBEsol's are those, plus the method's own difference from r²SCAN in 80 atoms. Each supercell has one k-point, away from Γ, and a cutoff of 420 eV. The dipoles' long-range part has VASP's Born charges in PBEsol, and the electronic permittivity in r²SCAN from our DFT code. It's multiplied by 1.06 in HSE06 and 0.88 in PBEsol, as fitted to their distant force constants.", "Its third- and fourth-order constants were fitted to the forces in small, randomly shaken supercells, in r²SCAN and in PBEsol. HSE06 has no fit of its own. It takes r²SCAN's, with the third order multiplied by 1.03, the ratio of the two methods' cubic forces in one shaken supercell.", "The conductivity is the lattice's alone, with three-phonon, four-phonon and natural isotope scattering, and is a mean over directions unless one is named. Relaxation times were summed over a mesh of 343 wavevectors, except in the three lowest branches, which our own script summed over 6,000 distinct ones that crowd towards Γ. There the three- and four-phonon rates are interpolated, with the three-phonon ones near Γ calculated on meshes two and four times as fine. For longer waves than were calculated, both are taken to fall as the square of the frequency. What the full solution of the Boltzmann equation adds to the relaxation times' result was taken from a mesh of 125 wavevectors, and the tunnelling between branches was added."], "known_error": "This method missed our pass mark against measurements at 300 K. For 11 impurities that give few free carriers, r²SCAN's added thermal resistivity is typically off by a factor of 1.6, either way, where the mark was 1.5. The worst three are off by 2.5 to 3, and the conductivity itself typically by 22%. Of 21 pairs of their samples that differ clearly, 15 are in the right order. A twelfth impurity gave no result. No oxide is in that check. It's much worse for dopants that give free carriers. For five in Si, 3C-SiC and GaN, the measured added resistivity is typically four times r²SCAN's, and can be far more, probably because the carriers' own scattering is left out. So these values aren't those of a crystal with that many free carriers. The change in the force constants is cut off beyond the nearest atoms, in every method alike. Against r²SCAN's own forces for a frozen sound wave, on ten dopants, that put the bonds' part of the scattering off by about 10% in the middle of the acoustic band, and by a typical factor of 1.5 (2.7 at worst) at the lowest frequencies tested, either way. Against published calculations of 12 defects, r²SCAN's added resistivity is within 40% for nine. For three shallow dopants it's about two to four times smaller than theirs, which we haven't explained."}, "results": {"r²SCAN": {"mean_conductivity_at_300_K_without_free_carriers_W_per_m_K": {"pure": 12.9, "1e17 per cm³": 12.9, "1e18 per cm³": 12.8, "1e19 per cm³": 12.5, "1e20 per cm³": 10.5, "1e21 per cm³": 5.92}, "defects_per_cm3_that_lower_it_by": {"a tenth": 4.3e+19, "half": 7.7e+20}, "with_1e20_defects_per_cm3": {"fall_at_300_K_percent": 19, "added_thermal_resistivity_at_300_K_m_K_per_kW": 18, "conductivity_at_300_K_with_part_of_the_scattering_W_per_m_K": {"the change of mass alone": 12.8, "the change of the bonds alone": 10.4}, "other_conductivities_W_per_m_K": {"at 200 K": {"pure": 22.4, "with_defects": 16.1}, "at 400 K": {"pure": 9.29, "with_defects": 8.0}, "at 600 K": {"pure": 6.12, "with_defects": 5.57}, "with boundaries that limit free paths to 20 nm, at 300 K": {"pure": 3.85, "with_defects": 3.24}, "with boundaries that limit free paths to 100 nm, at 300 K": {"pure": 6.41, "with_defects": 5.11}, "with boundaries that limit free paths to 1000 nm, at 300 K": {"pure": 10.1, "with_defects": 8.03}}, "below_which_half_of_the_heat_is_carried_by_relaxation_times_at_300_K": {"frequency_THz": {"pure": 1.6}, "free_path_nm": {"pure": 140}}, "mean_scattering_rates_of_phonons_at_300_K_per_ns": {"0.5 THz": {"by_the_defects": 0.077, "by_their_mass_alone": 0.00042, "by_their_bonds_alone": 0.077, "in_the_pure_crystal": 4.0}, "1 THz": {"by_the_defects": 1.1, "by_their_mass_alone": 0.0067, "by_their_bonds_alone": 1.1, "in_the_pure_crystal": 14}, "1.5 THz": {"by_the_defects": 5.6, "by_their_mass_alone": 0.036, "by_their_bonds_alone": 5.7, "in_the_pure_crystal": 30}, "2 THz": {"by_the_defects": 20, "by_their_mass_alone": 0.12, "by_their_bonds_alone": 22, "in_the_pure_crystal": 52}, "3 THz": {"by_the_defects": 110, "by_their_mass_alone": 0.86, "by_their_bonds_alone": 110, "in_the_pure_crystal": 110}, "4 THz": {"by_the_defects": 110, "by_their_mass_alone": 3.3, "by_their_bonds_alone": 120, "in_the_pure_crystal": 190}}}, "lowest_resonance": {"frequency_THz": 4.0}, "the_guest's_neighbours": [{"to": "4 O", "distance_Å": 1.85, "stretching_constant_eV_per_Å2": 15.2}, {"to": "2 O", "distance_Å": 2.17, "stretching_constant_eV_per_Å2": 0.5}], "In's_neighbours_in_the_pure_crystal": [{"to": "2 O", "distance_Å": 2.14, "stretching_constant_eV_per_Å2": 6.1}, {"to": "2 O", "distance_Å": 2.21, "stretching_constant_eV_per_Å2": 3.6}, {"to": "2 O", "distance_Å": 2.23, "stretching_constant_eV_per_Å2": 3.3}], "principal_stiffnesses_against_moving_that_atom_alone_eV_per_Å2": {"Mo": [32.1, 37.0, 44.1], "In in the pure crystal": [12.9, 16.6, 19.3]}}, "HSE06": {"mean_conductivity_at_300_K_without_free_carriers_W_per_m_K": {"pure": 12.3, "1e17 per cm³": 12.3, "1e18 per cm³": 12.3, "1e19 per cm³": 11.9, "1e20 per cm³": 9.81, "1e21 per cm³": 5.43}, "defects_per_cm3_that_lower_it_by": {"a tenth": 3.8e+19, "half": 6.9e+20}, "with_1e20_defects_per_cm3": {"fall_at_300_K_percent": 20, "added_thermal_resistivity_at_300_K_m_K_per_kW": 21, "conductivity_at_300_K_with_part_of_the_scattering_W_per_m_K": {"the change of mass alone": 12.3, "the change of the bonds alone": 9.75}, "other_conductivities_W_per_m_K": {"at 200 K": {"pure": 21.1, "with_defects": 14.9}, "at 400 K": {"pure": 8.93, "with_defects": 7.57}, "at 600 K": {"pure": 5.99, "with_defects": 5.39}, "with boundaries that limit free paths to 20 nm, at 300 K": {"pure": 3.85, "with_defects": 3.2}, "with boundaries that limit free paths to 100 nm, at 300 K": {"pure": 6.29, "with_defects": 4.92}, "with boundaries that limit free paths to 1000 nm, at 300 K": {"pure": 9.77, "with_defects": 7.58}}, "below_which_half_of_the_heat_is_carried_by_relaxation_times_at_300_K": {"frequency_THz": {"pure": 1.6}, "free_path_nm": {"pure": 130}}, "mean_scattering_rates_of_phonons_at_300_K_per_ns": {"0.5 THz": {"by_the_defects": 0.091, "by_their_mass_alone": 0.0004, "by_their_bonds_alone": 0.091, "in_the_pure_crystal": 4.2}, "1 THz": {"by_the_defects": 1.4, "by_their_mass_alone": 0.0063, "by_their_bonds_alone": 1.4, "in_the_pure_crystal": 14}, "1.5 THz": {"by_the_defects": 6.7, "by_their_mass_alone": 0.033, "by_their_bonds_alone": 6.8, "in_the_pure_crystal": 32}, "2 THz": {"by_the_defects": 24, "by_their_mass_alone": 0.12, "by_their_bonds_alone": 25, "in_the_pure_crystal": 55}, "3 THz": {"by_the_defects": 130, "by_their_mass_alone": 0.83, "by_their_bonds_alone": 130, "in_the_pure_crystal": 120}, "4 THz": {"by_the_defects": 130, "by_their_mass_alone": 3.4, "by_their_bonds_alone": 130, "in_the_pure_crystal": 210}}}, "lowest_resonance": {"frequency_THz": 2.7}, "the_guest's_neighbours": [{"to": "2 O", "distance_Å": 1.82, "stretching_constant_eV_per_Å2": 16.8}, {"to": "2 O", "distance_Å": 1.84, "stretching_constant_eV_per_Å2": 15.7}, {"to": "2 O", "distance_Å": 2.19, "stretching_constant_eV_per_Å2": -0.2}], "In's_neighbours_in_the_pure_crystal": [{"to": "2 O", "distance_Å": 2.13, "stretching_constant_eV_per_Å2": 5.9}, {"to": "2 O", "distance_Å": 2.21, "stretching_constant_eV_per_Å2": 3.4}, {"to": "2 O", "distance_Å": 2.22, "stretching_constant_eV_per_Å2": 3.3}], "principal_stiffnesses_against_moving_that_atom_alone_eV_per_Å2": {"Mo": [34.9, 40.2, 47.9], "In in the pure crystal": [12.9, 16.7, 19.6]}}, "PBEsol": {"mean_conductivity_at_300_K_without_free_carriers_W_per_m_K": {"pure": 12.2, "1e17 per cm³": 12.2, "1e18 per cm³": 12.2, "1e19 per cm³": 11.8, "1e20 per cm³": 9.79, "1e21 per cm³": 5.45}, "defects_per_cm3_that_lower_it_by": {"a tenth": 3.9e+19, "half": 7.1e+20}, "with_1e20_defects_per_cm3": {"fall_at_300_K_percent": 20, "added_thermal_resistivity_at_300_K_m_K_per_kW": 20, "conductivity_at_300_K_with_part_of_the_scattering_W_per_m_K": {"the change of mass alone": 12.2, "the change of the bonds alone": 9.73}, "other_conductivities_W_per_m_K": {"at 200 K": {"pure": 21.1, "with_defects": 14.9}, "at 400 K": {"pure": 8.81, "with_defects": 7.5}, "at 600 K": {"pure": 5.85, "with_defects": 5.28}, "with boundaries that limit free paths to 20 nm, at 300 K": {"pure": 3.67, "with_defects": 3.06}, "with boundaries that limit free paths to 100 nm, at 300 K": {"pure": 6.1, "with_defects": 4.8}, "with boundaries that limit free paths to 1000 nm, at 300 K": {"pure": 9.62, "with_defects": 7.5}}, "below_which_half_of_the_heat_is_carried_by_relaxation_times_at_300_K": {"frequency_THz": {"pure": 1.5}, "free_path_nm": {"pure": 130}}, "mean_scattering_rates_of_phonons_at_300_K_per_ns": {"0.5 THz": {"by_the_defects": 0.098, "by_their_mass_alone": 0.00046, "by_their_bonds_alone": 0.098, "in_the_pure_crystal": 4.2}, "1 THz": {"by_the_defects": 1.4, "by_their_mass_alone": 0.0074, "by_their_bonds_alone": 1.4, "in_the_pure_crystal": 14}, "1.5 THz": {"by_the_defects": 7.0, "by_their_mass_alone": 0.039, "by_their_bonds_alone": 7.2, "in_the_pure_crystal": 31}, "2 THz": {"by_the_defects": 27, "by_their_mass_alone": 0.14, "by_their_bonds_alone": 29, "in_the_pure_crystal": 56}, "3 THz": {"by_the_defects": 120, "by_their_mass_alone": 0.98, "by_their_bonds_alone": 120, "in_the_pure_crystal": 120}, "4 THz": {"by_the_defects": 120, "by_their_mass_alone": 3.3, "by_their_bonds_alone": 120, "in_the_pure_crystal": 190}}}, "lowest_resonance": {"frequency_THz": 3.8}, "the_guest's_neighbours": [{"to": "4 O", "distance_Å": 1.85, "stretching_constant_eV_per_Å2": 14.7}, {"to": "2 O", "distance_Å": 2.18, "stretching_constant_eV_per_Å2": 0.5}], "In's_neighbours_in_the_pure_crystal": [{"to": "2 O", "distance_Å": 2.14, "stretching_constant_eV_per_Å2": 5.8}, {"to": "2 O", "distance_Å": 2.21, "stretching_constant_eV_per_Å2": 3.5}, {"to": "2 O", "distance_Å": 2.23, "stretching_constant_eV_per_Å2": 3.3}], "principal_stiffnesses_against_moving_that_atom_alone_eV_per_Å2": {"Mo": [30.8, 35.7, 43.0], "In in the pure crystal": [12.3, 15.7, 18.3]}}}, "agreement": "At 300 K, 1e20 of these defects per cm³ lower the mean conductivity by 19% in r²SCAN, 20% in HSE06 and 20% in PBEsol. So the methods agree closely on the added resistivity, whose largest value is 1.15 times the smallest. Beside that of the In that it replaces, the guest's mean stiffness is 132% higher in r²SCAN, 150% higher in HSE06 and 137% higher in PBEsol. In every method the change of the bonds alone scatters more than that of mass. The lowest resonance is at 4.0 THz in r²SCAN, 2.7 THz in HSE06 and 3.8 THz in PBEsol.", "structure": {"host": {"cell_in_Å": {"r²SCAN": {"a": 10.176}, "HSE06": {"a": 10.151}, "PBEsol": {"a": 10.17}}, "sites_in_r²SCAN": [["In", "8a", 0.0, 0.0, 0.0], ["In", "24d", 0.2838, 0.0, 0.25], ["O", "48e", 0.0954, 0.1402, 0.6321]], "starting_structure": "a measured one from the Crystallography Open Database"}, "the_guest's_place_in_r²SCAN_as_fractions_of_the_cell": [0.275, 0.0, 0.25], "nearby_atoms_in_r²SCAN_in_Å_from_the_guest_with_x_along_a_and_y_in_the_plane_of_a_and_b": [["Mo", 0.0, 0.0, 0.0], ["O", -1.34, 0.85, 0.96], ["O", -1.33, -0.85, -0.96], ["O", 0.62, 1.14, -1.33], ["O", 0.62, -1.13, 1.33], ["O", 1.24, -1.37, -1.14], ["O", 1.24, 1.37, 1.14], ["In", -0.23, 2.24, 2.6], ["In", -0.23, -2.24, -2.6], ["In", 2.34, -0.06, -2.55], ["In", 2.34, 0.06, 2.55], ["In", 2.32, 2.56, -0.29], ["In", 2.32, -2.56, 0.29]]}, "notes": {"on all the methods": ["These values are for this defect alone, spread at random, with no clusters or precipitates. The higher concentrations may be far more than the crystal can dissolve.", "A charged defect comes with free carriers or with other defects that balance its charge, and their own scattering is left out, as is any heat that carriers conduct. For a shallow dopant, the free carriers can scatter more than the dopant does.", "The charge's pull on the ions is included only within the supercell. In 16 tests in r²SCAN, carrying it on to 11 Å by Coulomb's law typically raised the added resistivity by about 10% (from −4 to +21%), so it's probably a little low here, unless other charges screen that pull. The rates at the lowest frequencies typically rose by half, and at most nearly threefold, while some others fell. In 56 more tests it moved the lowest resonance by over 10% in about a tenth, and at most by a factor of two.", "Spin–orbit coupling is left out.", "In r²SCAN, the added resistivity at 1e20 per cm³ changes by 3.1% without the finest mesh of wavevectors, by relaxation times, and by 2.6% if the second neighbours' own force constants come from the strain alone.", "The pure crystal's own force constants and scattering rates were calculated once beforehand, in 3,267 core-hours, which the runs below leave out.", "VASP prints its BRMIX warning once in a charged cell's first, rough run, since that starts from neutral atoms' density. That one is harmless."]}, "run_times": ["r²SCAN relaxation in VASP (80 atoms): 1,222 s on 16 vCPUs (AMD EPYC).", "r²SCAN force constants in VASP, 3 runs (80 atoms): 1,395 to 2,530 s each on 16 vCPUs (AMD EPYC, Intel Xeon).", "the change in the force constants, and the supercell's stability, 4 runs: 1 to 2 s each on 4 vCPUs (AMD EPYC).", "r²SCAN relaxation in VASP, 2 runs (160 atoms): 795 to 2,050 s each on 32 vCPUs (AMD EPYC, Intel Xeon).", "r²SCAN force constants in VASP, 7 runs (160 atoms): 2,430 to 4,521 s each on 32 vCPUs (AMD EPYC, Intel Xeon).", "the T-matrix, and the Boltzmann equation in phono3py, 3 runs: 259 to 328 s each on 16 vCPUs (AMD EPYC, Intel Xeon).", "the scattering's phase shifts, for any resonances, 3 runs: 91 to 103 s each on 16 vCPUs (AMD EPYC).", "HSE06 relaxation in VASP (80 atoms): 1,269 s on 32 vCPUs (AMD EPYC).", "HSE06 force constants in VASP, 7 runs (80 atoms): 1,527 to 2,214 s each on 32 vCPUs (AMD EPYC, Intel Xeon).", "PBEsol relaxation in VASP (80 atoms): 243 s on 16 vCPUs (AMD EPYC).", "PBEsol force constants in VASP (80 atoms): 2,646 s on 16 vCPUs (AMD EPYC)."]}